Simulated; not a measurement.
{"formula": "ScRuSn", "space_group": "Cmcm", "property": "relaxed structure and formation energy", "method": {"name": "r²SCAN", "program": "dft", "known_error": "On alloys and other crystals with few anions or none in our tests, it missed measured formation enthalpies by 0.05 eV per atom and volumes by 1.5% on average. Its competing phases and elements may have used any of our builds. Put on one zero, their energies agreed within 0.13 meV per atom in nine of ten, but about one magnetic run in fifty ended in another state."}, "notes": ["A learned potential took the relaxation's first steps, and DFT finished it. No distortion of lower symmetry was looked for, except any that an order of spins or orbitals brings, so the crystal may be unstable against one.", "The values with spin–orbit coupling rest on a further run, with no atom moved. All the others leave it out.", "The hull is built from a list of measured and predicted phases of these elements, in the same method. Most of those were relaxed by a learned potential and then loosely by DFT, which in a few left the potential's cell as it was.", "In our tests the cohesive energies of 22 transition metals missed by 0.4 eV per atom on average, and a compound carries its elements' errors in proportion.", "The states at the Fermi level are averaged over about 0.1 eV.", "The formation energy is relative to hcp Sc (ferromagnetic in r²SCAN, unlike the real metal; the moments lower that metal by about 40 meV per Sc atom), hcp Ru and grey Sn.", "r²SCAN puts grey tin, the reference for Sn, about 0.1 eV per atom too far below white tin, the metal (against the real difference in Mehl et al., arXiv:2010.07168). So a metal's formation energy can be about 0.1 eV too high for each Sn atom, as our fit to measured intermetallics also finds, with a wide scatter. That changes its energy above the hull only where elemental Sn is a competing phase."], "values": {"formation_energy_eV_per_atom": -0.565, "energy_above_hull_meV_per_atom": 92, "cohesive_energy_eV_per_atom": 5.09, "band_gap_eV": 0.0, "states_at_fermi_level_per_eV_per_atom": 0.52, "unenhanced_sommerfeld_coefficient_mJ_per_K2_per_mol_of_atoms": 1.22, "density_g_per_cm3": 7.65, "volume_Å3_per_atom": 19.16, "magnetic_order": "none", "formation_energy_with_spin_orbit_eV_per_atom": -0.564, "band_gap_with_spin_orbit_eV": 0.0, "states_at_fermi_level_with_spin_orbit_per_eV_per_atom": 0.52, "dimensions_of_bonding": 3, "is_polar": false, "nearest_neighbours_Å": {"Ru–Sn": 2.68, "Sc–Ru": 2.74}, "neighbours": {"Sc": "4 Ru (2 at 2.74 and 2 at 2.78 Å), 7 Sn (4 at 3.10, 1 at 3.29 and 2 at 3.46 Å) and 2 Sc at 3.43 Å", "Ru": "4 Sn (2 at 2.68 and 2 at 2.77 Å), 4 Sc (2 at 2.74 and 2 at 2.78 Å) and 4 Ru at 3.10 Å [distorted cuboctahedron]", "Sn": "4 Ru (2 at 2.68 and 2 at 2.77 Å) and 7 Sc (4 at 3.10, 1 at 3.29 and 2 at 3.46 Å)"}, "shortest_distances_of_other_pairs_Å": {"Sn–Sn": 3.52}, "lowest_mixture_of_other_formulas": [{"formula": "ScRu2Sn", "space_group": "Fm-3m", "share_of_atoms": 0.667, "formation_energy_eV_per_atom": -0.535, "structure_is_from": "the Materials Project"}, {"formula": "ScSn", "space_group": "I4_1/amd", "share_of_atoms": 0.333, "formation_energy_eV_per_atom": -0.695, "structure_is_by_analogy": true}], "energy_above_that_mixture_meV_per_atom": 23}, "structure": {"cell": {"a": 4.359, "b": 11.959, "c": 4.411}, "sites": [["Sc", "4c", 0, 0.1099, 0.25], ["Ru", "4c", 0, 0.7547, 0.25], ["Sn", "4c", 0, 0.3851, 0.25]], "relaxed_in": "r²SCAN", "before_relaxation": {"source": "a calculated one from the Alexandria database", "space_group": "Cmcm", "cell": {"a": 4.382, "b": 12.031, "c": 4.416}, "sites": [["Sc", "4c", 0, 0.1098, 0.25], ["Ru", "4c", 0, 0.7543, 0.25], ["Sn", "4c", 0, 0.3873, 0.25]]}}, "notes_on_the_results": {"notes": ["The crystal lies 92 meV per atom above another structure of this formula, one from OQMD in space group I4/mmm. That structure has a formation energy of −0.657 eV per atom and 20.4 Å³ per atom, and is listed with 6 atoms in its primitive cell. On its own mesh of k-points, that structure's gap is zero in r²SCAN.", "No lower state came from starting with parallel or opposed spins."]}, "run_times": {"relaxation_and_ground_state": ["The learned potential PET-MAD, first guess at the structure, which DFT may not use (6 atoms): 13 s on 4 vCPUs (Intel Xeon).", "r²SCAN single point, 10 runs: from 8 s (6 atoms, 72 k-points, spin-polarised) to 68 s (12 atoms, 144 k-points, spin-polarised, light settings) on 4 vCPUs (Intel Xeon), summing to 5.0 min.", "r²SCAN single point, 2 runs (12 atoms, 144 k-points, spin-polarised, light settings): 18 to 20 s each on 16 vCPUs (Intel Xeon).", "r²SCAN relaxation (6 atoms, 420 k-points, 7 steps): 11 s on 16 vCPUs (Intel Xeon).", "r²SCAN single point with band energies (6 atoms, 400 k-points, bands at 304 k-points): 9 s on 16 vCPUs (Intel Xeon).", "r²SCAN single point with density of states (6 atoms, 300 k-points, 2,400-point k-mesh for the density of states): 9 s on 16 vCPUs (Intel Xeon).", "r²SCAN+SOC single point with density of states (6 atoms, 300 k-points, 2,400-point k-mesh for the density of states): 24 s on 16 vCPUs (Intel Xeon).", "Together these used 45 vCPU-minutes."]}}